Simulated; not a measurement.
{"formula": "Mn2Fe2NiIrGa2", "space_group": "P-4m2", "property": "plasma frequency and Fermi velocity", "method": {"name": "r²SCAN", "program": "The DFT code and BoltzTraP2 26.3.1", "known_error": "In our tests on 28 metals, its plasma frequencies missed the measured ones by 13% in the median and were mostly too high, most of all in the magnets Fe and FeSn, at 1.7 and 2.6 times the measured."}, "notes": ["BoltzTraP2 interpolated the bands from 469 irreducible k-points. The sums over the Fermi surface are at 300 K, without spin–orbit coupling, averaged over magnetic domains. The plasma frequency is Drude's, unscreened. All electrons are taken to have one mean free path λ, which isn't calculated. Correlations that make electrons heavier are left out.", "These are the figures of the magnetic order that is given, and can change much with that order.", "The remaining notes are on the crystal's structure and ground state.", "r²SCAN puts the magnetic metals Cr, Fe and Co too low in energy beside many of their compounds, so one that has been made can seem unstable, most of all where that element is among its competing phases.", "r²SCAN can give a metal moments that are too large, or that the real one lacks, and can choose the wrong order."], "caution": "The crystal's structure or ground state is in some doubt; see the notes after the results.", "values": {"plasma_frequency_eV": 2.63, "rms_fermi_velocity_1e5_m_per_s": 2.28, "resistivity_times_mean_free_path_1e-16_ohm_m2": 19.0, "lowest_plasma_frequency_eV": 1.09, "highest_plasma_frequency_eV": 3.13, "resistivity_times_mean_free_path_along_best_axis_1e-16_ohm_m2": 13.9, "resistivity_times_mean_free_path_along_worst_axis_1e-16_ohm_m2": 74.2}, "structure": {"cell": {"a": 4.05, "c": 6.165}, "sites": [["Mn", "2g", 0, 0.5, 0.2344], ["Fe", "1a", 0, 0, 0], ["Fe", "1c", 0.5, 0.5, 0.5], ["Ni", "1b", 0.5, 0.5, 0], ["Ir", "1d", 0, 0, 0.5], ["Ga", "2g", 0, 0.5, 0.7698]], "relaxed_in": "r²SCAN", "starting_structure": "a calculated one from the Open Quantum Materials Database"}, "ground_state": {"method": "r²SCAN", "program": "dft", "energy_above_hull_meV_per_atom": 92, "magnetic_order": "antiferromagnetic"}, "notes_on_the_results": {"notes": ["The plasma frequency is 3.13 eV in the ab plane and 1.09 along c, with a root mean square of 2.63. On their own k-mesh, these sums have 0.65 states per eV and atom at the Fermi level.", "The resistivity times λ is 13.9 × 10⁻¹⁶ Ω m² in the ab plane and 74.2 along c, with a harmonic mean of 19.0.", "The remaining notes are on the crystal's structure and ground state.", "In its magnetic order, a distortion strains the crystal by up to 0.4% and shifts atoms by up to 0.03 Å, which is averaged out in the structure that is given."]}, "run_times": {"this_property": ["r²SCAN single point with band energies, 6 runs (16 atoms, 432 k-points, spin-polarised): from 44 s (bands at 80 k-points) to 86 s (bands at 234 k-points) on 16 vCPUs, summing to 6.5 min.", "BoltzTraP2, band interpolation and Boltzmann transport, 3 runs (16 atoms, 20 bands): from 6 s (80 irreducible k-points) to 8 s (469 irreducible k-points) on 4 vCPUs (AMD EPYC), summing to 21 s.", "Together these used 1.8 vCPU-hours."]}}